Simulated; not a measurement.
{"formula": "TlMnF4·H2O", "space_group": "C2/c", "property": "band gap", "method": {"name": "HSE06, without phonons or spin–orbit coupling, but for the values that name the coupling", "program": "dft", "known_error": "In our tests on 44 magnetic insulators of 3d metals, HSE06 missed the measured gap, mostly an edge of absorption, by 0.7 eV on average, and was usually too wide."}, "notes": ["The least direct gap is taken within one spin.", "HSE06's band edges were sought on its k-mesh, at points where the ground state's bands lie at or near their edges, and where its own levels pointed to a narrower gap. So a place that symmetry doesn't fix is usually taken from those bands, and is only rough.", "Excitations within a partly filled d shell can absorb light far below this gap.", "That is with the moments along c, and is only an estimate, since a magnet's band edges may be other states in the two methods.", "Coordinates of k are in the reciprocal axes of the conventional cell.", "The remaining notes are on the crystal's structure and ground state.", "r²SCAN+U can choose the wrong magnetic order, or give one to a crystal that really has none."], "structure": {"cell": {"a": 13.626, "b": 6.6, "c": 10.361, "beta": 102.4}, "sites": [["Tl", "8f", 0.0812, 0.2366, 0.4347], ["Mn", "4c", 0.25, 0.25, 0], ["Mn", "4e", 0, 0.744, 0.25], ["O", "8f", 0.2343, 0.3153, 0.2003], ["H", "8f", 0.1794, 0.4103, 0.2006], ["H", "8f", 0.2059, 0.1205, 0.7468], ["F", "8f", 0.0713, 0.4543, 0.6824], ["F", "8f", 0.0746, 0.0586, 0.6873], ["F", "8f", 0.1052, 0.2453, 0.9384], ["F", "8f", 0.2499, 0.4789, 0.4671]], "relaxed_in": "r²SCAN+U (U = 1.7 eV on Mn)", "starting_structure": "a calculated one from the Materials Project"}, "values": {"band_gap_eV": 3.53, "gap_type": "indirect", "valence_top_at": "Γ", "conduction_bottom_at": "near k = (0.33, 0, 0.33)", "least_direct_gap_eV": 3.58, "least_direct_gap_at": "near k = (0.22, 0, 0.28)", "band_gap_with_spin_orbit_eV": 3.52, "sizes_of_the_largest_moments_within_atomic_spheres_μB": {"Mn": 3.29}}, "measured": ["Measured on TlMnF4(H2O) (phase not stated): ordered moment 3.39 μB (powder, for Mn, neutron diffraction)."], "ground_state": {"method": "r²SCAN+U", "program": "dft", "energy_above_hull_meV_per_atom": 0, "band_gap_eV": 1.91, "band_gap_with_spin_orbit_eV": 1.9, "magnetic_order": "ferrimagnetic"}, "notes_on_the_results": {"notes": ["At their nearest, the two edges' k-points lie 0.29 Å⁻¹ apart.", "Both edges belong to the spin of the positive moments.", "The gap with spin–orbit coupling is HSE06's, less the 0.01 eV that the coupling takes from the gap in r²SCAN+U on this structure.", "The remaining notes are on the crystal's structure and ground state.", "Its opposed Mn moments are equal, as in an antiferromagnet, and it counts as ferrimagnetic only because no symmetry relates their sites."]}, "run_times": {"this_property": ["HSE06 single point with band energies (36 atoms, 24 k-points, bands at 5 k-points, spin-polarised): 1.7 min on 16 vCPUs (AMD EPYC)."]}}